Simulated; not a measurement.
{"formula": "Cu3Al", "space_group": "Fm-3m", "property": "dilute substitutional solute", "of": {"solute": "Ru"}, "method": {"name": "r²SCAN supercell, relaxed in a fixed cell and corrected for its strain", "program": "dft", "known_error": "In pure non-magnetic metals, plain r²SCAN missed 22 measured heats of solution by 0.13 eV on average and up to 0.5, 32 changes of volume by 0.6 Å³ and up to 3.8, with transition metals' the worst, and 18 bindings with a vacancy by 0.07 eV and up to 0.2, and all three heats at saturation were 0.3 to 0.7 eV too high; no compound was checked."}, "notes": ["One atom of Ru took the place of one of Cu or Al in a supercell of 64 atoms that repeats every 10.0 Å, and the atoms were relaxed in the fixed cell. Each of three unlike sites was calculated.", "No site between the atoms was calculated. Each relaxation kept its starting symmetry, so a lower form with less would have been missed. Zero-point motion and the entropy of vibrations are left out.", "An element's sites are numbered in the order in which the structure lists them.", "The remaining notes are on the crystal's structure and ground state.", "A real form can lie above another if it is made at high pressure or temperature. DFT can also misrank two forms, as r²SCAN puts rutile above anatase, and hcp Co above bcc."], "structure": {"cell": {"a": 5.782}, "sites": [["Cu", "4a", 0, 0, 0], ["Cu", "8c", 0.25, 0.25, 0.25], ["Al", "4b", 0.5, 0.5, 0.5]], "relaxed_in": "r²SCAN", "starting_structure": "a calculated one from the Materials Project"}, "values": {"replaces": "Cu", "site": ["Cu", "8c", 0.25, 0.25, 0.25], "heat_of_solution_from_its_element_eV": -0.04, "chemical_potential_of_the_replaced_atom_for_that_heat_from_its_element_eV": -0.06, "heat_of_solution_at_saturation_eV": 1.04, "change_of_volume_Å3_per_solute_atom": 2.8}, "ground_state": {"method": "r²SCAN", "program": "dft", "energy_above_hull_meV_per_atom": 17, "magnetic_order": "none"}, "notes_on_the_results": {"notes": ["Its heat of solution on Cu2 is −0.04 eV, counted from hcp Ru (space group P6_3/mmc), so dissolving it gives off heat. That is for the growth of the host that favours the solute most, with a chemical potential, counted from the element at 0 K, of −0.06 eV for Cu, in equilibrium with solid Cu₉Al₄ from the Materials Project. It would be 0.19 eV on Cu1 and 1.44 eV on Al, in the growth that favours each. At saturation the heat on Cu2 is 1.04 eV, with chemical potentials, counted from the elements at 0 K, of −1.08 eV for Ru and −0.06 eV for Cu, in equilibrium with solid Cu₁₀Al₃ (structure by analogy) and solid RuAl₂ from the Materials Project. That heat depends on how stable solid Cu₁₀Al₃ really is, for which only a predicted structure was used. The higher that is, the less dissolves.", "Relaxing moves the nearest atoms: 10 Cu by between 0.05 Å inwards and 0.10 Å outwards; 4 Al by 0.01 Å inwards on average. By the cell's stress and the host's bulk modulus, each atom of Ru would swell the crystal by 2.8 Å³, or 23% of a mean atom's volume. The Ru has next to no moment.", "The remaining notes are on the crystal's structure and ground state.", "The crystal lies 17 meV per atom above another structure of this formula, one from the Materials Project in space group Pmmn."]}, "run_times": {"this_property": ["Choice of a supercell: 2 s on 16 vCPUs (Intel Xeon).", "r²SCAN single point, 3 runs (4 atoms, 3,456 k-points): 6 to 9 s each on 4 vCPUs (Intel Xeon), summing to 22 s.", "r²SCAN single point, 6 runs (64 atoms): from 34 s (3×3×3 k-mesh, spin-polarised) to 82 s (6×6×6 k-mesh) on 16 vCPUs (AMD EPYC), summing to 5.3 min.", "r²SCAN relaxation in a fixed cell, 6 runs (64 atoms, 3×3×3 k-mesh): from 22 s to 54 s (both of those: 4 steps) on 16 vCPUs (AMD EPYC), summing to 3.2 min.", "Together these used 2.3 vCPU-hours.", "Its runs, timed or not, include those on the perfect crystal, but not any shared ones behind its elements' energies and its competing phases."]}}